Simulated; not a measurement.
{"property": "core-level binding energies and their shifts (XPS)", "surface": "Ru(0001), with a quarter layer of O in hcp hollows (2×2)", "species": "SiH3(NiPr2) ((diisopropylamino)silane), adsorbed whole. 1 of its H is bonded to 1 Ru of the surface; its Si is bonded to 1 Ru of the surface.", "structure_from": "r²SCAN+rVV10 in our DFT code relaxed it, after a search with a learned potential. It's the lowest structure found in which the adsorbate stays whole, but the search also met a lower product of a reaction. In that functional it lies at -1.59 eV from the clean slab and the free adsorbate.", "series": ["Core levels after adsorption of the monoaminosilanes on Ru(0001), with a quarter layer of O in hcp hollows (2×2), changing the amino group", "Core levels after adsorption of SiH3(NiPr2) on metals with adsorbed O, changing the metal, with its usual cover of O", "Core levels after adsorption of SiH3(NiPr2) on the metals, nitrides and oxides that meet in selective deposition, changing the surface", "Core levels after adsorption of SiH3(NiPr2) on Ru(0001), changing how the surface is ended"], "slab": "The slab was cut from the bulk crystal, with 4 atomic layers. The lowest 2 are held at the bulk's places. Here its cell has 64 Ru, 4 O, Si, 17 H, 6 C and N in all, on 1.01 nm², which makes 0.99 of the added species per nm².", "definition": "A binding energy is the energy that takes one electron out of that atom's core shell, with the other electrons relaxed and the nuclei held, as in the main line of an X-ray photoelectron spectrum (XPS). It counts from the Fermi level. For a shift from a gas, the clean face's work function is added. A shift is this line less the other, so that a positive one is a higher binding energy. Its initial-state part is the change in the depth of the shell's Kohn–Sham level without a hole, and its final-state part is the rest, which is negative where the hole is better screened. Satellites, multiplets and vibrations are left out.", "method": "Plane-wave PAW DFT in VASP 6.6.1, in r²SCAN, RPBE and PBEsol, all on that one structure, with a cutoff of 450 eV, real-space projectors, Gaussian smearing of 0.15 eV, a shifted 3×3 mesh, and the Coulomb kernel cut off across the vacuum. The PAW files are Ru, O, Si_GW, H, C and N_GW. Each energy is the difference of two self-consistent total energies, with and without the hole (ΔSCF). The hole is spherical and has no spin, and the rest of the core is frozen. The runs have no spin. The electron goes to the Fermi level. Our own classical correction, for a charge and its mirror image with the calculated dipole, takes out the repulsion of the hole's periodic images. Charges are Bader's, from critic2, and count the hole's own. They're only a rough guide to a shift, since a hole makes its atom's basin swell, and the border between two atoms of one element moves easily. So a species' gain of Bader electrons overstates what the hole draws from the slab, most of all where its atom is bonded to the surface. A bond here is a distance within about 0.4 Å of the sum of two covalent radii.", "scale": "The calculation gives only differences, so each functional is made to match one measured line of each element, which no shift depends on: Si 2p3/2 at 107.1 eV in SiH4 gas (our estimate from the 107.3 eV that Ozaki et al., 2016 give for Si 2p, which we take for the doublet's centre); N 1s at 405.52 eV in NH3 gas (as given by Jana and Herbert, 2023); C 1s at 290.84 eV in CH4 gas (as given by Wang and Chong, 2025); Ru 3d5/2 at 280 eV from the Fermi level in ruthenium (as given by the X-Ray Data Booklet).", "known_errors": "Our lab check was on faces of metals, clean and with atoms or small molecules. r²SCAN missed 19 measured shifts of the substrate's own top atoms by 0.07 eV on average, or 20% of their mean size (RPBE by 0.06 eV and PBEsol by 0.06 eV), and by 0.1 at most, and had the right sign in 15 of the 15 of 0.2 eV or more. It missed 34 binding energies by 0.20 eV on average, or 0.05% (RPBE by 0.26 eV and PBEsol by 0.27 eV), and by 0.7 at most. In a change of those from one species or surface to another it missed by 0.29 eV, or 23% of the changes' mean size. That met our own marks. It had no case like this one, with such a species on this sort of substrate, so these values' errors may be larger. On the molecules by which we chose the PAW files, r²SCAN's shifts differed on average from those of all-electron PySCF, whose whole core relaxes, by 0.18 eV for Si (7%; 6 molecules; 0.11 eV in the final-state part alone), 0.04 eV for N (1%; 8 molecules; 0.02 eV in the final-state part alone), 0.05 eV for C (1%; 10 molecules; 0.03 eV in the final-state part alone) and 0.34 eV for Ru (5%; 3 molecules; 0.07 eV in the final-state part alone). In tests on Al, Cu or Ru, a line moved by 0.02 eV on average and 0.07 at most with the holes twice as far apart, at the same coverage (6 holes, in PBEsol); by 0.01 eV on average and 0.02 at most with a finer k-mesh (6 holes, in PBEsol); by 0.04 eV on average and 0.14 at most with a cutoff of 600 eV and exact projectors (6 holes, in r²SCAN). At the top of a tall species the holes' distance moved one by 0.11 eV. No thicker slab of a metal was tested. No shift of a surface species from a free molecule was checked against measurements, and such a one also has the error of the face's vacuum level. The lines are for this coverage, and include the field of the species in the other cells. In three PBEsol tests outside metals, a quarter of the coverage moved a line by 0.14 to 0.37 eV, or 14 to 27% of the species' change to the vacuum level. A line also depends on its structure: bonds 0.02 Å shorter moved one molecule's Hf 4f by 0.22 eV.", "substrate": {"about": "Its own lines are of a hole in a supercell of 96 atoms of the bulk crystal, at the slab's calculated lattice. The scales' crystals have lattices of their own, so even a pure metal's line can differ a little from the one that sets its scale.", "binding_energy_eV": {"Ru 3d5/2": {"r²SCAN": 279.99, "RPBE": 280.0, "PBEsol": 279.99}}, "clean_face's_work_function_eV": {"r²SCAN": 5.21, "RPBE": 5.02, "PBEsol": 5.3}, "work_function_with_the_species_in_r²SCAN_eV": 4.24}, "lines": [{"line": "Si 2p3/2", "atom": "Si1", "which_is": "Si in SiH3(NiPr2), bonded to 3 H and N, and to Ru of the surface", "atoms_like_it_with_itself": 1, "bond_lengths_ang": {"H": [1.48, 1.48, 1.61], "N": [1.7], "surface Ru": [2.95]}, "height_over_the_clean_face's_outermost_heavy_atom_ang": 1.7, "binding_energy_eV": {"r²SCAN": 100.53, "RPBE": 100.55, "PBEsol": 100.47}, "shifts": [{"from": "free SiH3(NiPr2)'s Si bonded to 3 H and N", "eV": {"r²SCAN": -0.67, "RPBE": -0.77, "PBEsol": -0.61}, "initial-state_part_in_r²SCAN_eV": 1.73, "final-state_part_in_r²SCAN_eV": -2.4}], "in_r²SCAN": {"bader_charge_without_and_with_the_hole_e": [2.68, 1.82], "species'_gain_of_bader_electrons_with_the_hole": 0.56, "correction_for_the_hole's_images_already_included_eV": -0.06}}, {"line": "N 1s", "atom": "N2", "which_is": "N in SiH3(NiPr2), bonded to 2 C and Si", "atoms_like_it_with_itself": 1, "bond_lengths_ang": {"C": [1.47, 1.48], "Si": [1.7]}, "height_over_the_clean_face's_outermost_heavy_atom_ang": 3.0, "doubt": "With a hole in every cell the work function is under 2 eV, so the species probably draws too many electrons. In one such test, putting the holes twice as far apart cut those by 30%, and the line by 0.11 eV.", "binding_energy_eV": {"r²SCAN": 398.01, "RPBE": 398.09, "PBEsol": 398.14}, "shifts": [{"from": "free SiH3(NiPr2)'s N bonded to 2 C and Si", "eV": {"r²SCAN": -0.41, "RPBE": -0.48, "PBEsol": -0.36}, "initial-state_part_in_r²SCAN_eV": 1.4, "final-state_part_in_r²SCAN_eV": -1.81}], "in_r²SCAN": {"bader_charge_without_and_with_the_hole_e": [-1.54, -1.33], "species'_gain_of_bader_electrons_with_the_hole": 0.41, "correction_for_the_hole's_images_already_included_eV": -0.24}}, {"line": "C 1s", "atom": "C3", "which_is": "C in SiH3(NiPr2), bonded to H, N and 2 C", "atoms_like_it_with_itself": 2, "bond_lengths_ang": {"H": [1.1], "N": [1.48], "C": [1.53, 1.53]}, "height_over_the_clean_face's_outermost_heavy_atom_ang": 3.1, "doubt": "With a hole in every cell the work function is under 2 eV, so the species probably draws too many electrons. In one such test, putting the holes twice as far apart cut those by 30%, and the line by 0.11 eV.", "binding_energy_eV": {"r²SCAN": 285.71, "RPBE": 285.77, "PBEsol": 285.72}, "shifts": [{"from": "free SiH3(NiPr2)'s C bonded to H, N and 2 C", "eV": {"r²SCAN": -0.44, "RPBE": -0.49, "PBEsol": -0.4}, "initial-state_part_in_r²SCAN_eV": 0.96, "final-state_part_in_r²SCAN_eV": -1.4}], "in_r²SCAN": {"bader_charge_without_and_with_the_hole_e": [0.39, -0.71], "species'_gain_of_bader_electrons_with_the_hole": 0.34, "correction_for_the_hole's_images_already_included_eV": -0.3}}, {"line": "C 1s", "atom": "C4", "which_is": "C in SiH3(NiPr2), bonded to 3 H and C", "atoms_like_it_with_itself": 4, "bond_lengths_ang": {"H": [1.09, 1.09, 1.09], "C": [1.53]}, "height_over_the_clean_face's_outermost_heavy_atom_ang": 2.7, "doubt": "With a hole in every cell the work function is under 2 eV, so the species probably draws too many electrons. In one such test, putting the holes twice as far apart cut those by 30%, and the line by 0.11 eV.", "binding_energy_eV": {"r²SCAN": 284.35, "RPBE": 284.45, "PBEsol": 284.32}, "shifts": [{"from": "free SiH3(NiPr2)'s C bonded to 3 H and C", "eV": {"r²SCAN": -0.74, "RPBE": -0.79, "PBEsol": -0.71}, "initial-state_part_in_r²SCAN_eV": 0.84, "final-state_part_in_r²SCAN_eV": -1.58}], "in_r²SCAN": {"bader_charge_without_and_with_the_hole_e": [0.02, -1.1], "species'_gain_of_bader_electrons_with_the_hole": 0.32, "range_of_the_like_atoms'_initial-state_shifts_from_this_one_eV": [-0.04, 0.12], "correction_for_the_hole's_images_already_included_eV": -0.23}}, {"line": "Ru 3d5/2", "atom": "Ru5", "which_is": "surface Ru bonded to H and 9 Ru, and to Si of the species", "atoms_like_it_with_itself": 1, "bond_lengths_ang": {"H": [1.73], "Ru": "2.59 to 2.72", "species Si": [2.95]}, "height_over_the_clean_face's_outermost_heavy_atom_ang": -1.2, "binding_energy_eV": {"r²SCAN": 279.59, "RPBE": 279.63, "PBEsol": 279.63}, "shifts": [{"from": "the substrate's own line", "eV": {"r²SCAN": -0.4, "RPBE": -0.37, "PBEsol": -0.36}, "initial-state_part_in_r²SCAN_eV": -0.43, "final-state_part_in_r²SCAN_eV": 0.03}], "in_r²SCAN": {"bader_charge_without_and_with_the_hole_e": [-0.01, -0.3], "correction_for_the_hole's_images_already_included_eV": 0.0}}], "agreement_of_the_functionals": {"shifts_whose_sign_they_agree_on": 5, "shifts_whose_sign_they_disagree_on": 0, "their_mean_span": "0.09 eV, or 18% of the shifts' mean size"}, "clean_face's_top_atoms'_binding_energies_in_r²SCAN_eV": ["Ru bonded to O and 9 Ru, 1.1 Å deep: 280.10", "Ru bonded to 9 Ru, 1.2 Å deep: 279.49", "Ru bonded to 12 Ru, 3.2 Å deep: 280.20"], "structure": {"about": "In Å, with z along the outward normal. The atoms with lines are numbered, and the rest of the species and the slab's nearest atoms follow.", "cell_ang": [[10.788, 0.0, 0.0], [-5.394, 9.343, 0.0], [0.0, 0.0, 23.0]], "atoms": ["Si1 0.00 0.00 0.00", "N2 1.09 0.36 1.26", "C3 2.34 -0.42 1.34", "C4 3.58 0.39 0.98", "Ru5 0.32 0.36 -2.91", "H 0.75 0.66 -1.27", "H -1.28 0.70 0.19", "H -0.10 -1.47 -0.13", "C 2.48 -1.10 2.70", "C 1.01 1.57 2.10", "C 1.01 2.85 1.28", "C -0.20 1.50 3.03", "H 2.57 -0.36 3.50", "H 1.61 -1.73 2.91", "H 3.37 -1.72 2.72", "H 2.25 -1.21 0.58", "H 3.79 1.16 1.73", "H 3.45 0.89 0.01", "H 4.45 -0.26 0.91", "H 1.91 1.56 2.73", "H 0.12 2.92 0.66", "H 1.88 2.90 0.63", "H 1.03 3.73 1.94", "H -0.19 0.59 3.63", "H -0.21 2.36 3.71", "H -1.13 1.52 2.46", "O 3.02 -1.21 -1.74", "O 0.32 3.48 -1.75", "Ru 1.69 1.14 -4.97", "Ru 0.32 -1.23 -4.97", "Ru -1.06 1.14 -4.97", "Ru -1.11 2.65 -2.88", "Ru -2.39 0.44 -2.87", "Ru 1.59 -2.04 -2.88", "Ru 3.03 0.44 -2.88", "Ru 1.76 2.65 -2.88", "Ru -0.96 -2.04 -2.87", "O -2.39 -1.21 -1.73", "Ru 4.29 2.65 -2.87"]}, "run_times": ["the ground state of a slab in VASP, in PBEsol and then RPBE and then r²SCAN (93 atoms): 1,358 s on 16 vCPUs (AMD EPYC).", "a core hole of a slab in VASP, in PBEsol and then RPBE and then r²SCAN, 5 runs (93 atoms): 1,551 to 2,551 s each on 16 vCPUs (AMD EPYC)."]}